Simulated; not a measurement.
{"material": "Ni(111) on TiAl-ended Ti₃AlN(111) (antiperovskite structure)", "family": "metal films on ceramics with which they would react", "design": {"metal": "Ni(111)", "substrate": "Ti3AlN(111):TiAl"}, "interface": "Ni(111) on TiAl-ended Ti₃AlN(111) (antiperovskite structure)", "metal_structure": "fcc", "model": "A clean film on a clean face, at 0 K. It is strained to a common cell with at least six of its atoms to a layer, and never to a smaller one or a multiple of that, even where the two lattices match, so it usually meets the face at many different sites. The work of adhesion is the work to part them, or twice the metal's surface energy if that is less. The contact angle follows from it by the Young–Dupré equation.", "method": "r²SCAN+rVV10 with PAW at 450 eV, in the DFT code. The learned potential PET-MAD searched for the face's reconstruction and the film's placing, and DFT relaxed the lowest that it found, with the ceramic's lower half held and the film's outer layers rigid. There is no dipole correction. Each material's crystal and surface energy, and an insulator's band edges, were calculated once beforehand, and aren't among this design's timed runs.", "check_against_measurements": {"summary": "This method failed its check. On 45 pairs that would react, changes in the work of adhesion were 1.3 J/m² from those of liquid drops, mostly read at second hand, where 0.45 was allowed and predicting none gives 0.94. Under half of the large changes had the right sign. The drops' works were divided by 0.78, for temperature. A real drop lies on the products of its reaction, while this film lies on the unreacted crystal. The angle was not scored, and the height and any barrier are unchecked.", "properties": {}}, "known_limit": "The work to part is the strained film's, while the metal's surface energy is the unstrained one. The contact angle, the cap on the work of adhesion and any interface energy therefore mix the two, and may be biased where the strain changes the film's area by over 5%, as it does in this cell. The size of that bias wasn't calculated.", "warnings": ["This face's ending names its highest atoms, or an ionic crystal's highest cation, which needn't make up its whole outer plane.", "The pair was screened for reactions by a potential with no spin, which can miss this metal's."], "work_of_adhesion_J_per_m2": 4.94, "work_to_part_J_per_m2": 5.19, "work_to_part_before_sides_relax_J_per_m2": 5.37, "work_to_part_by_PET_MAD_J_per_m2": 4.84, "given_back_as_sides_relax_J_per_m2": {"film": 0.11, "ceramic": 0.07}, "contact_angle_degrees": 0, "metal_surface_energy_J_per_m2": 2.47, "ceramic_surface_energy_mean_of_both_faces_J_per_m2": 2.46, "first_layer_above_highest_ceramic_atom_angstrom": 1.97, "first_layer_to_nearest_ceramic_atom": {"Ni–Ti": {"least_angstrom": 2.24, "mean_angstrom": 2.47, "film_atoms": 16, "film_atoms_near_the_least": 13, "near_means_within_angstrom": 0.35}, "Ni–Al": {"least_angstrom": 2.29, "mean_angstrom": 2.95, "film_atoms": 16, "film_atoms_near_the_least": 6, "near_means_within_angstrom": 0.35}, "Ni–N": {"least_angstrom": 3.31, "mean_angstrom": 3.87, "film_atoms": 16, "film_atoms_near_the_least": 6, "near_means_within_angstrom": 0.35}}, "in_the_top_angstrom_of_a_cell_of_the_bare_face": "1 Al and 3 Ti", "area_angstrom2": 87.5, "film_principal_strains": [0.0255, 0.0255], "angle_as_laid_between_film_shortest_in_plane_bond_and_face_shortest_repeat_degrees": 30.0, "k_mesh": [3, 3, 1], "crystals": ["Ti₃AlN is indexed in Pm-3m, with a = 4.105 Å, as DFT relaxed it. It started from the Materials Project's entry mp-10675, which PET-MAD relaxed first."], "structure_relaxed_by_PET_MAD": {"cell_angstrom": [[-8.707, -5.027, 0.0], [0.0, -10.054, 0.0], [0.0, 0.0, 26.998]], "elements": ["Ti", "Ti", "Ti", "Ti", "Ti", "Ti", "Ti", "Ti", "Ti", "Al", "Al", "Al", "N", "N", "N", "Ti", "Ti", "Ti", "Ti", "Ti", "Ti", "Ti", "Ti", "Ti", "Al", "Al", "Al", "N", "N", "N", "Ti", "Ti", "Ti", "Ti", "Ti", "Ti", "Ti", "Ti", "Ti", "Al", "Al", "Al", "N", "N", "N", "Ti", "Ti", "Ti", "Ti", "Ti", "Ti", "Ti", "Ti", "Ti", "Al", "Al", "Al", "N", "N", "N", "Ni", "Ni", "Ni", "Ni", "Ni", "Ni", "Ni", "Ni", "Ni", "Ni", "Ni", "Ni", "Ni", "Ni", "Ni", "Ni", "Ni", "Ni", "Ni", "Ni", "Ni", "Ni", "Ni", "Ni", "Ni", "Ni", "Ni", "Ni", "Ni", "Ni", "Ni", "Ni", "Ni", "Ni", "Ni", "Ni", "Ni", "Ni", "Ni", "Ni", "Ni", "Ni", "Ni", "Ni", "Ni", "Ni", "Ni", "Ni", "Ni", "Ni", "Ni", "Ni", "Ni", "Ni", "Ni", "Ni", "Ni", "Ni", "Ni", "Ni", "Ni", "Ni", "Ni", "Ni"], "positions_angstrom": [[0.107, -1.689, 13.531], [-5.911, -11.745, 13.52], [-2.918, -6.715, 13.601], [-7.21, -9.149, 13.523], [-4.338, -4.199, 13.595], [-1.508, -9.334, 13.527], [-1.455, -4.23, 13.598], [-7.311, -14.173, 13.53], [-4.303, -9.317, 13.528], [-2.91, -11.716, 13.492], [0.032, -6.735, 13.488], [-5.838, -6.733, 13.485], [-0.025, -3.373, 12.36], [-5.788, -13.432, 12.356], [-2.9, -8.367, 12.355], [-2.905, -10.041, 11.139], [0.013, -5.045, 11.173], [-5.815, -5.047, 11.173], [-1.458, -2.51, 11.174], [-7.237, -12.592, 11.134], [-4.369, -7.558, 11.169], [-4.355, -12.567, 11.166], [-1.437, -7.558, 11.17], [-7.279, -7.566, 11.135], [-5.804, -10.062, 11.176], [-2.901, -5.038, 11.176], [0.001, -10.065, 11.177], [-2.902, -1.679, 9.968], [0.001, -6.707, 9.968], [-5.806, -6.708, 9.968], [-2.902, -3.352, 8.767], [0.0, -8.379, 8.767], [-5.805, -8.379, 8.767], [-4.354, -10.892, 8.767], [-1.451, -5.865, 8.767], [-7.256, -5.865, 8.767], [-1.451, -0.838, 8.767], [-7.256, -10.892, 8.767], [-4.354, -5.865, 8.767], [-0.0, -3.352, 8.767], [-5.805, -3.352, 8.767], [-2.902, -8.379, 8.767], [-5.807, -10.053, 7.55], [-2.904, -5.025, 7.55], [-0.002, -10.053, 7.55], [-0.002, -1.638, 6.321], [-5.807, -11.692, 6.321], [-2.905, -6.665, 6.321], [-7.23, -9.23, 6.323], [-4.328, -4.203, 6.323], [-1.425, -9.23, 6.323], [-1.483, -4.203, 6.322], [-7.288, -14.258, 6.322], [-4.386, -9.23, 6.322], [-2.904, -11.728, 6.433], [-0.002, -6.7, 6.433], [-5.807, -6.7, 6.433], [-0.003, -3.348, 5.5], [-5.808, -13.402, 5.5], [-2.906, -8.375, 5.5], [-11.594, -12.755, 15.6], [-11.617, -10.095, 15.548], [-11.619, -7.722, 15.539], [-11.624, -15.162, 15.494], [-9.561, -11.286, 15.542], [-9.325, -8.756, 15.608], [-9.55, -6.282, 15.553], [-9.337, -13.801, 15.552], [-7.256, -10.208, 15.543], [-7.217, -7.577, 15.492], [-7.247, -5.197, 15.542], [-7.287, -12.58, 15.493], [-13.887, -13.826, 15.56], [-13.67, -11.298, 15.546], [-13.926, -8.793, 15.604], [-13.698, -16.327, 15.548], [-12.371, -13.91, 17.548], [-12.313, -11.378, 17.546], [-12.371, -8.858, 17.545], [-12.309, -16.41, 17.54], [-10.155, -12.609, 17.544], [-10.162, -10.071, 17.546], [-10.176, -7.585, 17.546], [-10.166, -15.085, 17.537], [-8.024, -11.373, 17.537], [-7.939, -8.852, 17.55], [-8.027, -6.354, 17.536], [-7.946, -13.894, 17.537], [-14.52, -15.131, 17.534], [-14.514, -12.576, 17.54], [-14.516, -10.114, 17.544], [-14.535, -17.599, 17.547], [-13.066, -15.132, 19.497], [-13.066, -12.618, 19.497], [-13.066, -10.105, 19.497], [-13.066, -7.591, 19.497], [-10.889, -13.875, 19.497], [-10.889, -11.362, 19.497], [-10.889, -8.848, 19.497], [-10.889, -6.334, 19.497], [-8.712, -12.618, 19.497], [-8.712, -10.105, 19.497], [-8.712, -7.591, 19.497], [-8.712, -5.078, 19.497], [-6.535, -11.362, 19.497], [-6.535, -8.848, 19.497], [-6.535, -6.334, 19.497], [-6.535, -3.821, 19.497], [-11.614, -12.618, 21.498], [-11.614, -10.105, 21.498], [-11.614, -7.591, 21.498], [-11.614, -15.132, 21.498], [-9.438, -11.362, 21.498], [-9.438, -8.848, 21.498], [-9.438, -6.334, 21.498], [-9.438, -13.875, 21.498], [-7.261, -10.105, 21.498], [-7.261, -7.591, 21.498], [-7.261, -5.078, 21.498], [-7.261, -12.618, 21.498], [-13.791, -13.875, 21.498], [-13.791, -11.362, 21.498], [-13.791, -8.848, 21.498], [-13.791, -16.389, 21.498]]}, "structure_relaxed_by_DFT": {"cell_angstrom": [[-8.707, -5.027, 0.0], [0.0, -10.054, 0.0], [0.0, 0.0, 26.998]], "elements": ["Ti", "Ti", "Ti", "Ti", "Ti", "Ti", "Ti", "Ti", "Ti", "Al", "Al", "Al", "N", "N", "N", "Ti", "Ti", "Ti", "Ti", "Ti", "Ti", "Ti", "Ti", "Ti", "Al", "Al", "Al", "N", "N", "N", "Ti", "Ti", "Ti", "Ti", "Ti", "Ti", "Ti", "Ti", "Ti", "Al", "Al", "Al", "N", "N", "N", "Ti", "Ti", "Ti", "Ti", "Ti", "Ti", "Ti", "Ti", "Ti", "Al", "Al", "Al", "N", "N", "N", "Ni", "Ni", "Ni", "Ni", "Ni", "Ni", "Ni", "Ni", "Ni", "Ni", "Ni", "Ni", "Ni", "Ni", "Ni", "Ni", "Ni", "Ni", "Ni", "Ni", "Ni", "Ni", "Ni", "Ni", "Ni", "Ni", "Ni", "Ni", "Ni", "Ni", "Ni", "Ni", "Ni", "Ni", "Ni", "Ni", "Ni", "Ni", "Ni", "Ni", "Ni", "Ni", "Ni", "Ni", "Ni", "Ni", "Ni", "Ni", "Ni", "Ni", "Ni", "Ni", "Ni", "Ni", "Ni", "Ni", "Ni", "Ni", "Ni", "Ni", "Ni", "Ni", "Ni", "Ni"], "positions_angstrom": [[0.102, -1.664, 13.477], [-5.912, -11.716, 13.467], [-2.901, -6.707, 13.561], [-7.186, -9.15, 13.468], [-4.346, -4.21, 13.557], [-1.487, -9.326, 13.48], [-1.464, -4.205, 13.555], [-7.324, -14.177, 13.477], [-4.321, -9.332, 13.468], [-2.905, -11.707, 13.494], [0.036, -6.728, 13.492], [-5.841, -6.733, 13.492], [-0.026, -3.371, 12.348], [-5.782, -13.428, 12.349], [-2.903, -8.36, 12.348], [-2.902, -10.028, 11.104], [0.015, -5.045, 11.151], [-5.821, -5.048, 11.153], [-1.457, -2.501, 11.151], [-7.228, -12.592, 11.102], [-4.373, -7.552, 11.153], [-4.351, -12.556, 11.151], [-1.431, -7.552, 11.155], [-7.286, -7.562, 11.102], [-5.805, -10.06, 11.167], [-2.903, -5.034, 11.178], [-0.001, -10.06, 11.171], [-2.904, -1.679, 9.956], [-0.001, -6.705, 9.956], [-5.805, -6.706, 9.956], [-2.902, -3.352, 8.767], [0.0, -8.379, 8.767], [-5.805, -8.379, 8.767], [-4.354, -10.892, 8.767], [-1.451, -5.865, 8.767], [-7.256, -5.865, 8.767], [-1.451, -0.838, 8.767], [-7.256, -10.892, 8.767], [-4.354, -5.865, 8.767], [0.0, -3.352, 8.767], [-5.805, -3.352, 8.767], [-2.902, -8.379, 8.767], [-5.807, -10.053, 7.55], [-2.904, -5.025, 7.55], [-0.002, -10.053, 7.55], [-0.002, -1.638, 6.321], [-5.807, -11.692, 6.321], [-2.905, -6.665, 6.321], [-7.23, -9.23, 6.323], [-4.328, -4.203, 6.323], [-1.425, -9.23, 6.323], [-1.483, -4.203, 6.322], [-7.288, -14.258, 6.322], [-4.386, -9.23, 6.322], [-2.904, -11.728, 6.433], [-0.002, -6.7, 6.433], [-5.807, -6.7, 6.433], [-0.003, -3.348, 5.5], [-5.808, -13.402, 5.5], [-2.906, -8.375, 5.5], [-11.596, -12.719, 15.586], [-11.612, -10.089, 15.554], [-11.612, -7.704, 15.55], [-11.621, -15.133, 15.488], [-9.55, -11.293, 15.556], [-9.348, -8.77, 15.591], [-9.543, -6.279, 15.518], [-9.34, -13.801, 15.525], [-7.263, -10.203, 15.507], [-7.243, -7.576, 15.488], [-7.248, -5.18, 15.514], [-7.268, -12.589, 15.488], [-13.889, -13.81, 15.515], [-13.679, -11.288, 15.557], [-13.898, -8.8, 15.59], [-13.693, -16.326, 15.512], [-12.374, -13.901, 17.542], [-12.312, -11.374, 17.558], [-12.37, -8.851, 17.558], [-12.307, -16.397, 17.541], [-10.154, -12.611, 17.547], [-10.156, -10.065, 17.558], [-10.166, -7.578, 17.546], [-10.162, -15.084, 17.533], [-8.014, -11.371, 17.541], [-7.936, -8.852, 17.543], [-8.021, -6.347, 17.532], [-7.946, -13.888, 17.533], [-14.516, -15.125, 17.517], [-14.516, -12.577, 17.542], [-14.519, -10.106, 17.547], [-14.527, -17.591, 17.542], [-13.064, -15.126, 19.506], [-13.064, -12.612, 19.506], [-13.064, -10.099, 19.506], [-13.064, -7.585, 19.506], [-10.887, -13.869, 19.506], [-10.887, -11.356, 19.506], [-10.887, -8.842, 19.506], [-10.887, -6.328, 19.506], [-8.711, -12.612, 19.506], [-8.711, -10.099, 19.506], [-8.711, -7.585, 19.506], [-8.711, -5.072, 19.506], [-6.534, -11.356, 19.506], [-6.534, -8.842, 19.506], [-6.534, -6.328, 19.506], [-6.534, -3.815, 19.506], [-11.613, -12.613, 21.507], [-11.613, -10.099, 21.507], [-11.613, -7.585, 21.507], [-11.613, -15.126, 21.507], [-9.436, -11.356, 21.507], [-9.436, -8.842, 21.507], [-9.436, -6.329, 21.507], [-9.436, -13.869, 21.507], [-7.259, -10.099, 21.507], [-7.259, -7.585, 21.507], [-7.259, -5.072, 21.507], [-7.259, -12.613, 21.507], [-13.79, -13.869, 21.507], [-13.79, -11.356, 21.507], [-13.79, -8.842, 21.507], [-13.79, -16.383, 21.507]]}, "work_of_adhesion_is_capped": "The calculated work to part is larger than the metal's own work of cohesion, so the work of adhesion is the latter. The work to part is the interface's, and a margin of under about 0.1 J/m² doesn't settle which would break first.", "notes_on_the_results": {"warnings": ["By PET-MAD's energies of known phases, these two would react, by 0.37 eV an atom. This is their contact before any new phase has grown."]}, "run_times": ["search of a film's placings with PET-MAD (124 atoms): 52 s on 16 vCPUs (AMD EPYC).", "r²SCAN+rVV10 relaxation of a slab (124 atoms): 393 s on 60 vCPUs (Intel Xeon).", "r²SCAN+rVV10 relaxation of a slab, 4 runs (60 to 64 atoms): 63 to 382 s each on 16 vCPUs (Intel Xeon)."]}